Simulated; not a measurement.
{"formula": "Y2Pd3AuSi4", "space_group": "P-4m2", "property": "optical response and colour of a metal", "method": {"name": "r²SCAN", "program": "dft", "known_error": "In our tests on 21 metals, its reflectance near 633 nm missed the measured one by 4 percentage points in the median, but by 19 to 28 in copper, TiN and AuAl₂, and in an earlier test by 38 in VN."}, "notes": ["The spectrum is that of independent particles, without local fields or spin–orbit coupling. The free electrons' damping isn't calculated, but taken as 0.1 eV. The transitions between bands are smeared by 0.1 eV, and their lifetimes, which would smooth peaks and dips, are left out.", "A reflectance is a flat surface's at normal incidence, and the colour is that of its mirror reflection in daylight. They and ε are means over polarisations. The film is free-standing and has that mean ε, and the sunlight is AM1.5G. The sphere is far smaller than the wavelength, and a value for a range is a mean over photon energy.", "The lowest plasmon is taken as the first energy at which ε₁ rises through zero with an ε₂ under 2, or under 5 if that zero is sharp. The strongest peak of energy loss can lie far higher. Over 8 eV ε₁ often grazes zero, so the plasmon can be many eV wide, and another zero could have counted. Its energy hasn't been tested against measurement."], "caution": "The crystal's structure or ground state is in some doubt; see the notes after the results.", "structure": {"cell": {"a": 4.173, "c": 9.979}, "sites": [["Y", "2g", 0, 0.5, 0.2542], ["Pd", "1a", 0, 0, 0], ["Pd", "2g", 0, 0.5, 0.6218], ["Au", "1b", 0.5, 0.5, 0], ["Si", "1c", 0.5, 0.5, 0.5], ["Si", "1d", 0, 0, 0.5], ["Si", "2g", 0, 0.5, 0.8602]], "relaxed_in": "r²SCAN", "starting_structure": "a guess, made by putting other elements into a known structure and scaling its cell"}, "values": {"unscreened_plasma_energy_of_free_electrons_eV": 5.25, "least_unscreened_plasma_energy_over_polarisations_eV": 4.28, "polarisation_of_plasmon_and_onset": "across c", "lowest_plasmon_eV": 17.07, "interband_onset_eV": null, "reflectance_percent": {"450 nm": 43, "550 nm": 49, "633 nm": 49, "650 nm": 50}, "permittivity_at_633_nm": {"ε1": -0.86, "ε2": 13}, "interband_ε2": {"0.5 eV": 31, "0.75 eV": 28, "1 eV": 24, "1.25 eV": 22, "1.5 eV": 17, "2 eV": 13, "3 eV": 11, "5 eV": 7.4}, "plasmonic_quality_−ε1/ε2_at_633_nm": 0.06, "colour_CIELAB": {"L*": 75, "a*": 1, "b*": 6, "C*": 6}, "sunlight_absorbed_by_an_opaque_piece_percent": 42, "daylight_through_a_10_nm_film_percent": 34, "width_of_hyperbolic_range_eV": 0.0, "absorption_of_a_small_sphere_in_water_um2_per_um3": {"400 to 700 nm": 20, "700 to 1350 nm": 7.3}, "mean_interband_ε2_from_800_to_2500_nm": 24}, "ground_state": {"method": "r²SCAN", "program": "dft", "energy_above_hull_meV_per_atom": 45, "magnetic_order": "none"}, "notes_on_the_results": {"notes": ["The free electrons' plasma energy is 5.25 eV (5.7 across c and 4.3 along c). The plasmon is given for light polarised across c, where the crystal conducts best. That polarisation's ε₁ first rises through zero at 1.82 eV, but with an ε₂ of 12 that is too damped to count as a plasmon. The lowest zero that is sharp, or has little loss, is the plasmon at 17.07 eV.", "For light polarised across c, the ε₂ of the transitions between bands is already over 1 at 0.3 eV, the lowest energy that is looked at, so no onset is given. A clear window, in which it stays under 1 just above the plasmon, is looked for only where the plasmon lies under 5 eV.", "At 633 nm, by axis, ε is 1.9 + 13i across c and −6.5 + 13i along c. Depending on the polarisation, it reflects 45% across c and 59% along c, a contrast of 14 points.", "The absorption of a small sphere of it in water has no strong, clear peak between 0.5 and 5 eV, but rises to 57 μm² per μm³ by 5 eV. The sphere's plasmon needs ε₁ near −3.5 and a small ε₂.", "From 5.05 eV to 6.77 eV, ε₁ is negative for one polarisation and positive for another, and that is the widest of several such stretches. But to count as hyperbolic it has to be larger in size than ε₂ in both, and no such range is 0.05 eV wide. Within that stretch it comes nearest at 6.40 eV, where ε is 1.4 + 7.1i across c and −1.1 + 6.1i along c.", "The remaining notes are on the crystal's structure and ground state.", "The crystal lies 45 meV per atom above another structure of this formula, one built by analogy with a form of Eu₂Pd₃AuSi₄, in space group P-4m2 too but with its atoms arranged differently."]}, "run_times": {"this_property": ["r²SCAN single point with independent-particle optics (10 atoms, 384 k-points, 192-point k-mesh for the optics, 135 bands, k·p interpolation between the k-points): 94 s on 4 vCPUs (Intel Xeon)."]}}